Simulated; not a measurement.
{"formula": "Y3ScIn4", "space_group": "P4/mmm", "property": "optical response and colour of a metal", "method": {"name": "r²SCAN", "program": "dft", "known_error": "In our tests on 21 metals, its reflectance near 633 nm missed the measured one by 4 percentage points in the median, but by 19 to 28 in copper, TiN and AuAl₂, and in an earlier test by 38 in VN."}, "notes": ["The spectrum is that of independent particles, without local fields or spin–orbit coupling. The free electrons' damping isn't calculated, but taken as 0.1 eV. The transitions between bands are smeared by 0.1 eV, and their lifetimes, which would smooth peaks and dips, are left out.", "A reflectance is a flat surface's at normal incidence, and the colour is that of its mirror reflection in daylight. They and ε are means over polarisations. The film is free-standing and has that mean ε, and the sunlight is AM1.5G. The sphere is far smaller than the wavelength, and a value for a range is a mean over photon energy.", "The lowest plasmon is taken as the first energy at which ε₁ rises through zero with an ε₂ under 2, or under 5 if that zero is sharp. The strongest peak of energy loss can lie far higher. Over 8 eV ε₁ often grazes zero, so the plasmon can be many eV wide, and another zero could have counted. Its energy hasn't been tested against measurement.", "The remaining notes are on the crystal's structure and ground state.", "Another structure of this formula, one from Alexandria in space group P4/mmm too, with much the same sites, lies 6 meV per atom below the crystal."], "caution": "The crystal's structure or ground state is in some doubt; see the notes after the results.", "structure": {"cell": {"a": 3.666, "c": 15.133}, "sites": [["Y", "1a", 0, 0, 0], ["Y", "2g", 0, 0, 0.2595], ["Sc", "1b", 0, 0, 0.5], ["In", "2h", 0.5, 0.5, 0.1302], ["In", "2h", 0.5, 0.5, 0.3895]], "relaxed_in": "r²SCAN", "starting_structure": "a calculated one from the Alexandria database"}, "values": {"unscreened_plasma_energy_of_free_electrons_eV": 3.36, "least_unscreened_plasma_energy_over_polarisations_eV": 2.77, "polarisation_of_plasmon_and_onset": "across c", "lowest_plasmon_eV": 12.54, "interband_onset_eV": null, "reflectance_percent": {"450 nm": 60, "550 nm": 58, "633 nm": 58, "650 nm": 59}, "permittivity_at_633_nm": {"ε1": -2.7, "ε2": 24}, "interband_ε2": {"0.5 eV": 26, "0.75 eV": 35, "1 eV": 38, "1.25 eV": 38, "1.5 eV": 32, "2 eV": 23, "3 eV": 12, "5 eV": 6.8}, "plasmonic_quality_−ε1/ε2_at_633_nm": 0.11, "colour_CIELAB": {"L*": 81, "a*": 0, "b*": -1, "C*": 1}, "sunlight_absorbed_by_an_opaque_piece_percent": 40, "daylight_through_a_10_nm_film_percent": 20, "width_of_hyperbolic_range_eV": 0.0, "absorption_of_a_small_sphere_in_water_um2_per_um3": {"400 to 700 nm": 15, "700 to 1350 nm": 4.1}, "mean_interband_ε2_from_800_to_2500_nm": 35}, "ground_state": {"method": "r²SCAN", "program": "dft", "energy_above_hull_meV_per_atom": 27, "magnetic_order": "none"}, "notes_on_the_results": {"notes": ["The free electrons' plasma energy is 3.36 eV (3.6 across c and 2.8 along c). The plasmon is given for light polarised across c, where the crystal conducts best. That polarisation's ε₁ first rises through zero at 0.54 eV, but with an ε₂ of 23 that is too damped to count as a plasmon. The lowest zero that is sharp, or has little loss, is the plasmon at 12.54 eV.", "Up to 8 eV, the mean ε₂ of the transitions between bands has a local peak of 38 at 1.1 eV. For light polarised across c, the ε₂ of the transitions between bands is already over 1 at 0.3 eV, the lowest energy that is looked at, so no onset is given. A clear window, in which it stays under 1 just above the plasmon, is looked for only where the plasmon lies under 5 eV.", "The absorption of a small sphere of it in water has no strong, clear peak between 0.5 and 5 eV, but rises to 71 μm² per μm³ by 5 eV. The sphere's plasmon needs ε₁ near −3.5 and a small ε₂.", "From 0.78 eV to 0.97 eV, ε₁ is negative for one polarisation and positive for another, and that is the widest of several such stretches. But to count as hyperbolic it has to be larger in size than ε₂ in both, and no such range is 0.05 eV wide. Within that stretch it comes nearest at 0.84 eV, where ε is 25 + 31i across c and −2.4 + 47i along c.", "The remaining notes are on the crystal's structure and ground state.", "Started from a learned potential's guess instead, DFT relaxes the crystal into another form, with space group P4/mmm and 25.28 Å³ per atom, which is 8 meV per atom lower."]}, "run_times": {"this_property": ["r²SCAN single point with independent-particle optics (8 atoms, 288 k-points, 128 bands, k·p interpolation between the k-points): 88 s on 4 vCPUs (AMD EPYC)."]}}